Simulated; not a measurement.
{"formula": "Pd3Sn", "space_group": "Pm-3m", "property": "an error bar on a formation energy", "method": {"name": "BEEF-vdW's ensemble, starting from the crystal as relaxed in r²SCAN", "program": "VASP 6.6.1", "settings": {"compare": "elements"}, "run_in": "BEEF-vdW", "as_run": ["Energies in BEEF-vdW, by VASP. Each spread is one standard deviation over its ensemble of functionals, with the structures and densities held.", "The crystal was relaxed again in BEEF-vdW, without spin, as its ground state had no moments, and its volume grew by 5.4%."], "by_quantity": ["formation energy: BEEF-vdW, with its ensemble's spread"], "in_general": "The crystal, its elements and competing phases are relaxed in BEEF-vdW, a trained functional with an ensemble of variants (Wellendorff et al., 2012). Of our 124 nonmagnetic compounds, 65% had a measured enthalpy within one spread. BEEF-vdW's formation enthalpies were 0.18 eV per atom too shallow for insulators, 0.12 for carbides, nitrides and borides, and about right for intermetallics. The spread misses errors that all variants share, as in NiO. VASP gives the energies, their parts, forces and stresses, and ASE makes the ensemble's members from the parts. Our own scripts step the structures to their minima, take differences between phases, and work out the members' spread and shares."}, "notes": ["Energies in BEEF-vdW, by VASP. Each spread is one standard deviation over its ensemble of functionals, with the structures and densities held.", "It wasn't set against any competing phase."], "structure": {"cell": {"a": 4.002}, "sites": [["Pd", "3c", 0, 0.5, 0.5], ["Sn", "1a", 0, 0, 0]], "relaxed_in": "r²SCAN", "starting_structure": "a measured one from the Crystallography Open Database"}, "values": {"formation_energy_in_BEEF-vdW_in_eV_per_atom": -0.495, "spread_of_the_formation_energy_over_BEEF-vdW's_ensemble_in_eV_per_atom": 0.096}, "notes_on_the_results": {"notes": ["The crystal was relaxed again in BEEF-vdW, without spin, as its ground state had no moments, and its volume grew by 5.4%.", "Formation energy: −0.495 eV per atom, with a spread of 0.096, from fcc Pd (space group Fm-3m, ferromagnetic in BEEF-vdW, unlike the real metal) and grey Sn (space group Fd-3m)."], "on_the_method": {"uncertainty_of_the_calculation": {"formation energy": "0.1 eV per atom"}}}, "run_times": {"this_calculation": ["VASP, BEEF-vdW single point (4 atoms, 5×5×5 k-mesh, light settings): 11 s on 16 vCPUs (AMD EPYC).", "The learned potential PET-OMat, finite-difference Hessian to precondition DFT's relaxation, 2 runs (4 atoms): 6 to 8 s each on 4 vCPUs.", "VASP, BEEF-vdW relaxation, 2 runs (4 atoms): 52 s (500 k-points, 4 steps) and 1.7 min (13×13×13 k-mesh, 3 steps) on 16 vCPUs.", "VASP, BEEF-vdW single point with its error ensemble, 3 runs: from 30 s (2 atoms, 11×11×11 k-mesh) to 48 s (1 atom, 19×19×19 k-mesh, spin-polarised) on 16 vCPUs (AMD EPYC), summing to 1.9 min.", "Together these used 76 vCPU-minutes."]}}